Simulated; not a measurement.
{"formula": "La5Sn2Ge2", "space_group": "Cmce", "property": "Mössbauer parameters", "of": {"nucleus": "119Sn"}, "method": {"name": "r²SCAN", "program": "dft", "known_error": "In our tests its isomer shifts missed 27 measured ones by 0.12 mm/s on average, and its splittings were typically a quarter off, and too large for tin(II)."}, "notes": ["The parameters are for atoms at rest. Velocities are for the γ ray of 23.87 keV. The splitting has the sign of eQVzz, for the excited level's tabulated quadrupole moment Q of −132 mb (Stone, IAEA, INDC(NDS)-0833, 2021).", "The hyperfine field rests on the calculated magnetic order, leaves out its orbital and dipolar parts, and isn't given as a value. At Sb in Pd₂MnSb it was 15% too large (Phys. Rev. C 13, OSTI 7362589).", "The isomer shift is against CaSnO₃ or SnO₂, from the density at the nucleus by a straight line that is fitted to the measured shifts of 27 sites. How well it ranks similar crystals hasn't been tested.", "Spin–orbit coupling is left out, which can move the gradients at and beside Sn. In our tests it moved some heavy elements' by next to nothing, and Bi's in Bi₂Se₃ by over half.", "The gradients are those of the magnetic state, whose order, uneven filling of the orbitals or slight distortion can give a site a gradient or an asymmetry that the structure's symmetry forbids.", "The remaining notes are on the crystal's structure and ground state.", "r²SCAN can give a metal moments that are too large, or that the real one lacks, and can choose the wrong order."], "caution": "The crystal's structure or ground state is in some doubt; see the notes after the results.", "structure": {"cell": {"a": 16.12, "b": 8.364, "c": 8.398}, "sites": [["La", "4a", 0, 0, 0], ["La", "16g", 0.1334, 0.1754, 0.3273], ["Sn", "8d", 0.207, 0, 0], ["Ge", "8f", 0, 0.1164, 0.6171]], "relaxed_in": "r²SCAN", "starting_structure": "a calculated one from the Alexandria database"}, "values": {"sites": {"Sn": {"isomer_shift_mm_per_s": 1.96, "quadrupole_splitting_mm_per_s": -0.83, "Vzz_1e21_V_per_m2": 9.84, "asymmetry": 0.36, "Vzz_axis": "at 28° to its shortest bond (to La)", "contact_hyperfine_field_T": null}}}, "ground_state": {"method": "r²SCAN", "program": "dft", "energy_above_hull_meV_per_atom": 40, "magnetic_order": "ferromagnetic", "kind_of_order_is_decided_in_this_method": false}, "notes_on_the_results": {"notes": ["At Sn the calculation gives a contact hyperfine field of −0.2 T, counted as positive along the crystal's net spin moment.", "By Löwdin's projections, Sn's valence shell holds 1.40 s and 3.16 p electrons, of which the p orbital along the axis of Vzz holds 1.00 electrons, and the two across it 1.08 each on average. These counts move charge from anions to cations, so they compare only between sites with like neighbours, and to about 0.03 electron. In our tests an imbalance of under 0.2 electron followed the gradient poorly. In a few test crystals an s electron was worth about +3.6 mm/s of shift, and a p electron −0.4.", "The remaining notes are on the crystal's structure and ground state.", "The magnetic order is undecided, since the lowest states are too close to rank with confidence."]}, "run_times": {"this_property": ["r²SCAN single point with electric field gradients, 2 runs (18 atoms, spin-polarised): 90 s (180 k-points) and 2.5 min (320 k-points) on 16 vCPUs (AMD EPYC).", "r²SCAN single point (18 atoms, 288 k-points, spin-polarised): 4.0 min on 16 vCPUs (Intel Xeon).", "Together these used 2.1 vCPU-hours."]}}